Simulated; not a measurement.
{"formula": "CuO", "space_group": "P4_2/mmc", "property": "relaxed structure and ground state", "method": {"name": "r²SCAN+D4", "program": "dft", "in_general": "The crystal is relaxed with density functional theory in a plane-wave PAW code, using r²SCAN+D4, with spin. That is r²SCAN, a meta-GGA functional, with the D4 correction for dispersion forces. DFT starts from a learned potential's guess (PET-MAD or PET-OMat) where that lies near the starting structure, and from the starting structure too where the guess goes far. A few collinear magnetic orders are tried wherever a moment survives, and the relaxation keeps the starting symmetry unless such an order lowers it. All this is at 0 K, for perfectly ordered crystals, without zero-point energy, spin–orbit coupling or a Hubbard U. D4 adds an attraction between pairs of atoms, whose strength goes by their elements, their numbers of neighbours and their estimated charges, and a term for triples. For many elements the pairs' strength can change abruptly with the number of neighbours, which put steps of up to 40 meV per atom in the energies of their measured crystals as we scaled the cells. Such steps turned up with Be, Na, Mg, K, Ca, Cr, Mn, Fe, Co, Ni, Rb, Sr, Tc, Ru, Pd, In, Sn, Cs, Ba, Eu, Re, Os, Tl and Pb, though seldom with some of them. Smaller ones, of up to about 7 meV per atom, also turned up with some of the other elements, most often Mo and W."}, "structure": {"cell": {"a": 2.883, "c": 5.134}, "sites": [["Cu", "2c", 0, 0.5, 0], ["O", "2e", 0, 0, 0.25]], "relaxed_in": "r²SCAN+D4", "starting_structure": "a measured one from the Crystallography Open Database", "before_relaxation": {"space_group": "C2/c", "cell": {"a": 4.684, "b": 3.423, "c": 5.129, "beta": 99.54}, "sites": [["Cu", "4c", 0.25, 0.25, 0], ["O", "4e", 0, 0.0816, 0.25]]}}, "values": {"volume_Å3_per_atom": 10.67, "density_g_per_cm3": 6.19, "formation_energy_eV_per_atom": -0.775, "band_gap_eV": 0.39, "least_direct_gap_eV": 0.82, "magnetic_order": "antiferromagnetic", "net_spin_moment_μB_per_formula_unit": 0.0, "largest_atomic_spin_moment_μB": 0.58}, "measured": ["The calculation began from the structure of COD 7212242 (Volanti et al., CrystEngComm, 2010, doi:10.1039/b922978g)."], "notes_on_the_results": {"notes": ["Relaxed CuO: space group P4_2/mmc, 4 atoms in the primitive cell, 10.67 Å³ per atom, 6.19 g/cm³", "The crystal began in space group C2/c with 4 atoms in the primitive cell, and ended within 0.03 Å of this higher symmetry.", "Neighbours: Cu has 4 O at 1.93 Å and 4 Cu at 2.88 Å [CuO₄ square, angles 83 to 97°]. O has 4 Cu at 1.93 Å.", "DFT ends in this structure both from the starting structure and from a learned potential's guess.", "Formation energy: −0.775 eV per atom, from fcc Cu (space group Fm-3m) and O₂ molecules.", "Magnetism: antiferromagnetic, with no net moment. Spins are opposed in all of the Cu–Cu pairs at 2.88 Å and in half at 3.28 Å. The spins form (111) layers 0.9 Å apart, two up and two down. The moments within atomic spheres, whose radii are about 0.4 of each atom's shortest bond and so grow with it, are Cu ±0.58 μB.", "This is the lowest state found from 15 collinear starts. On the structure relaxed from parallel spins, rougher runs with fewer k-points give the states these energies in meV per Cu, by the share of pairs that are opposed: this order (all of other Cu–Cu at 2.88 Å, all of bridged Cu–Cu at 2.88 Å, half of Cu–Cu at 3.28 Å and all at 5.15 Å), −39; none of other Cu–Cu at 2.88 Å, all of bridged Cu–Cu at 2.88 Å, half of Cu–Cu at 3.28 Å and all at 5.15 Å, −36; none of other Cu–Cu at 2.88 Å, none of bridged Cu–Cu at 2.88 Å, half of Cu–Cu at 3.28 Å and all at 5.15 Å, −31; parallel, 0. With each relaxed and with the full k-points, this state lies 39 meV per Cu below parallel spins. The list leaves out further states, from −28 up. In the list, the state at 0 is a metal.", "Band gap (r²SCAN+D4): 0.39 eV, indirect. The least direct gap is 0.82 eV. That is in the zone of the magnetic cell, which is twice as large as the crystal's primitive cell and folds its bands."]}, "run_times": {"this_calculation": ["r²SCAN+D4 single point, 20 runs: from 5 s (4 atoms, 392 k-points, light settings) to 16 s (16 atoms, 5×5×5 k-mesh, spin-polarised, light settings) on 4 vCPUs, summing to 3.3 min.", "r²SCAN+D4 relaxation, 8 runs: from 4 s (8 atoms, 240 k-points, spin-polarised, 2 steps) to 16 s (4 atoms, 980 k-points, spin-polarised, 8 steps) on 16 vCPUs (AMD EPYC), summing to 72 s.", "r²SCAN+D4 relaxation, 2 runs (4 atoms, 384 k-points, spin-polarised): 7 s (2 steps) and 20 s (8 steps) on 4 vCPUs (AMD EPYC).", "r²SCAN+D4 single point with band energies, 2 runs (8 atoms, 512 k-points, spin-polarised): 8 s (bands at 34 k-points) and 15 s (bands at 349 k-points) on 16 vCPUs (AMD EPYC).", "Together these used 40 vCPU-minutes."]}}